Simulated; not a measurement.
{"molecule": "GaMe3(AsH3)", "what": "The cross section and rate for the ionisation of (arsine)trimethylgallium by electrons, with its polarisability, in the gas", "formula": "C3H12AsGa", "ligands": {"Me": "methyl", "AsH3": "arsine"}, "about": "Each species is calculated as one molecule in vacuum, in its lowest form found. Molecules are chosen to fill series, and some have never been made.", "series": ["The ions of MMe3(AsH3), in the gas", "The ions of Ga(AsH3)X3, in the gas", "The ions of GaMe3L (L neutral), in the gas", "The ions of GaMeₙ(AsH3), in the gas"], "method": {"structure": "The lowest form found of the neutral, a singlet, from starts that the learned potential OrbMol-v2 proposed. It was relaxed in ωB97X-D3(BJ), in PySCF.", "cross_section": "The binary-encounter-Bethe (BEB) model of Kim and Rudd (Phys. Rev. A 50, 3954), a formula with no fitted constant, on the binding and kinetic energies of Hartree–Fock orbitals from PySCF 2.15.1. Those are in def2-TZVP. The level with the largest share (100%) of the orbital that ωB97X-D3(BJ)'s ion lacks is moved to ωB97M-V's vertical ionisation energy, as is any that lies above that, and the others keep Hartree–Fock's energies, which are often too deep. The rates depend strongly on those levels, so they're rougher than the peak. It's the total over all the ions that a collision gives, but leaves out excitation followed by autoionisation. Orbitals of like energies are listed together. Atoms beyond Ne have that basis uncontracted, and SBKJC core potentials, after Huo and Kim (Chem. Phys. Lett. 319, 576). Ionisation from those cores is left out.", "on_G₀W₀'s_levels": "The same sum, on ωB97X-D3(BJ)'s orbitals in that basis, with their binding energies from PySCF's G₀W₀ (density-fitted, by analytic continuation), and with no level moved. Each estimates a band of the photoelectron spectrum, without spin–orbit coupling, though beyond about 20 eV a real band often breaks up into satellites. Levels that DFT puts deeper than 40 eV only keep DFT's energies, and are marked so. A level's make-up is Löwdin's, in the free atoms' orbitals.", "dipole_and_polarisability": "ωB97M-V without its VV10 term, in PySCF, with all electrons in x2c-TZVPPall and diffuse functions. The polarisability is the electronic part alone, from the dipole in small static fields."}, "checks_against_measurements": ["On 13 measured peak cross sections of main-group molecules (etchants, CO2 and halides of Si, Ga, Ge and Sn), BEB on Hartree–Fock's levels is off by a mean of 1.54 Å² (20.6%), and it misses the limits that were set beforehand (20% in values, 50% in their differences, and 85% of those with the right sign). Its mean signed error is -9.8%, and its largest is 3.71 Å². Its differences between related molecules are 38% off, and 10 of the 11 that are clearly not zero have the right sign. On those 13, BEB on G₀W₀'s levels is off by 22.7%, and misses the limits too. On 7 more (alcohols, oxides of nitrogen and C2H2), which are too few to judge, the two are off by 12.5% and 20.6%, or 16.1% and 19.5% with a rough value for SiMe4.", "The rates, and the cross sections away from the peak, aren't checked.", "On 240 measured photoelectron bands up to 20 eV, of 50 small closed-shell molecules with no metal (matched in order), G₀W₀ is off by a mean of 0.24 eV (1.6%) and at most 1.0 eV, which passes the limit of 3% that was set beforehand. On 58 measured first bands of closed shells, many with heavy atoms, G₀W₀ is off by a mean of 0.15 eV (1.3%) and at most 0.5 eV, which passes the limit of 3% that was set beforehand. Radicals' aren't checked.", "On 16 measured polarisabilities (of hydrides, halides, three metallocenes and OsO4), ωB97M-V is off by a mean of 0.31 Å³ (3.6%), which passes the limit of 6% that was set beforehand, as do its trends. It had no case like this one, so this counts as unchecked."], "vertical_ionisation_energy_eV": {"ωB97M-V": 9.08, "PBE0-D3(BJ)": 8.82, "r²SCAN-D4": 8.67, "B2GP-PLYP-D3(BJ)": 9.0, "CCSD(T)": 9.14}, "Hartree–Fock_orbitals_[binding_eV,kinetic_eV,electrons]": [[9.9, 34.4, 4, "moved to the ionisation energy"], [10.8, 21.9, 2], [13.9, 25.7, 6], [14.3, 24.0, 6], [14.6, 16.6, 4], [14.8, 20.7, 2], [23.9, 13.8, 2], [24.1, 38.1, 4], [24.8, 30.6, 2], [30.5, 347.5, 10], [121.6, 166.8, 6], [177.6, 88.6, 2], [304.3, 435.9, 6]], "BEB_cross_section_Å²": {"10 eV": 0.291, "12 eV": 1.1, "15 eV": 2.73, "20 eV": 7.08, "30 eV": 12.6, "50 eV": 16.9, "70 eV": 17.6, "100 eV": 16.8, "200 eV": 13.1, "500 eV": 7.7, "1000 eV": 4.71}, "its_peak": {"eV": 68, "Å²": 17.6}, "BEB_rate_coefficient_for_Maxwellian_electrons_m³_per_s": {"kT = 2 eV": {"value": 5.6e-16, "with_the_methods'_highest_and_lowest_ionisation_energies": [5.5e-16, 6.9e-16]}, "kT = 3 eV": {"value": 4.2e-15, "with_the_methods'_highest_and_lowest_ionisation_energies": [4.1e-15, 4.8e-15]}, "kT = 5 eV": {"value": 2.6e-14, "with_the_methods'_highest_and_lowest_ionisation_energies": [2.5e-14, 2.8e-14]}, "kT = 10 eV": {"value": 1.3e-13, "with_the_methods'_highest_and_lowest_ionisation_energies": [1.3e-13, 1.3e-13]}}, "on_G₀W₀'s_levels": {"G₀W₀_levels_[binding_eV,kinetic_eV,electrons,make-up]": [[9.3, 37.0, 4, "72% C 2p"], [10.4, 23.8, 2, "47% As 4p"], [13.2, 27.0, 6, "57% C 2p, 40% H 1s"], [13.5, 25.2, 6, "57% C 2p, 36% H 1s"], [13.8, 21.5, 2, "43% C 2p, 25% Ga 4s"], [14.0, 15.7, 4, "50% H 1s, 42% As 4p"], [21.2, 51.2, 4, "47% C 2s, 37% H 1s"], [21.4, 40.9, 2, "37% C 2s, 37% H 1s"], [21.7, 14.4, 2, "46% As 4s, 33% H 1s"], [24.6, 341.5, 10, "97% Ga 3d"], [103.9, 165.6, 6, "100% Ga 3p", "DFT's"], [154.7, 87.9, 2, "99% Ga 3s", "DFT's"], [278.4, 435.5, 6, "99% C 1s", "DFT's"]], "BEB_cross_section_Å²": {"10 eV": 0.201, "12 eV": 1.02, "15 eV": 3.18, "20 eV": 7.78, "30 eV": 13.8, "50 eV": 18.2, "70 eV": 18.9, "100 eV": 18.0, "200 eV": 14.1, "500 eV": 8.31, "1000 eV": 5.1}, "its_peak": {"eV": 68, "Å²": 18.9}, "BEB_rate_coefficient_for_Maxwellian_electrons_m³_per_s": {"kT = 2 eV": 5.6e-16, "kT = 3 eV": 4.4e-15, "kT = 5 eV": 2.8e-14, "kT = 10 eV": 1.4e-13}, "agreement": "Its first level, at 9.29 eV, is 2% above ωB97M-V's vertical ionisation energy without its spin–orbit shift. Its peak is 7% above that on Hartree–Fock's levels, and its rate at kT = 3 eV is 6% above theirs."}, "in_ωB97M-V": {"dipole_moment_D": 2.57, "mean_polarisability_Å³": 15.7}, "atoms_in_ωB97X-D3(BJ)_Å": "Ga 0.000 0.000 0.000; C 1.531 -0.974 -0.808; H 1.727 -1.898 -0.239; H 1.334 -1.273 -1.851; H 2.461 -0.381 -0.790; C -1.844 -0.628 -0.390; H -2.604 0.137 -0.161; H -2.076 -1.510 0.233; H -1.969 -0.935 -1.441; C 0.312 1.078 1.640; H 1.269 1.624 1.606; H -0.494 1.806 1.822; H 0.351 0.413 2.520; As -0.006 2.063 -1.726; H 1.207 2.951 -1.861; H -0.216 1.828 -3.201; H -1.019 3.172 -1.581", "run_times": ["ωB97X-D3(BJ) relaxations of a neutral species, with its vibrations, and its single points in four functionals and with spin–orbit coupling, and its ions at that structure, its Hartree–Fock orbitals and its dipole in small fields, in PySCF (17 atoms): 777 s on 8 vCPUs (AMD EPYC).", "ωB97X-D3(BJ) single points of a neutral and its cation, with the neutral's Hartree–Fock orbitals and G0W0 levels, in PySCF (17 atoms): 136 s on 4 vCPUs (AMD EPYC)."]}